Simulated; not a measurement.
{"formula": "MgZn7O8", "space_group": "Cm", "property": "doping limits", "method": {"name": "r²SCAN supercells of the charged native defects, at one k-point, corrected for their size, and set against HSE06's band edges", "program": "VASP 6.6.1, with our DFT code for the band edges and the permittivity, and pydefect 0.10.1 for the correction", "known_error": "Where two crystals' limits differed by 0.75 eV or more, the one with the lower value had reached the higher measured carrier density in 26 of 26 p-type pairs, mostly against three oxides, and 36 of 47 n-type ones, and in wide gaps the limits can be too hopeful by 0.7 eV or more."}, "notes": ["The limits are from vacancies of Mg, Zn and O; interstitial Mg, Zn and O; the antisites O on Mg, O on Zn, Mg on O and Zn on O. Of the sites of Zn and O, only three each were calculated. Net charges are in brackets, with any spin. With its electrons paired, each is taken at its usual charges, or, if it has none, at growing charges of both signs, up to one that is too great for it, and beyond 4 only as far as its ions' full charges lead. Unpaired electrons are tried where one of those states has a level for them. A listed state needn't be the defect's stable one anywhere in the gap, and at a high charge may include carriers that the host traps beside it. The supercell has 64 atoms, and its images lie 10.0 Å apart. There, at one mean-value k-point, away from Γ, VASP relaxed 95 defect structures with PBEsol, and then, with r²SCAN, each defect's best at each charge that it held. A relaxation stops, often at its first step in the second functional, once it is predicted to gain under 4 meV more in the first or 8 meV in the second, and that gain is counted. One that runs out of steps may have up to 50 meV left. The size correction (after Kumagai and Oba) uses a static permittivity of 8.2 to 9.1 by axis.", "A limit is the Fermi level at which the first of these native defects costs nothing, and says nothing of whether a dopant dissolves or is shallow.", "The remaining notes are on the crystal's structure and ground state.", "The gap of an oxide of Zn, Cd, In or tetravalent Sn in r²SCAN is often half the real one."], "caution": "Some of these results are doubtful; see the notes after them.", "values": {"host_band_gap_eV": 2.82, "p_type_limit_above_valence_band_eV": 0.16, "n_type_limit_below_conduction_band_eV": -1.7, "growth_for_these_limits": "the best for each doping"}, "structure": {"cell": {"a": 10.398, "b": 6.478, "c": 7.649, "beta": 132.82}, "sites": [["Mg", "2a", 0, 0, 0], ["Zn", "2a", 0.0854, 0, 0.6678], ["Zn", "2a", 0.5023, 0, 0.0019], ["Zn", "2a", 0.5832, 0, 0.6656], ["Zn", "4b", 0.2499, 0.2514, 0.4994], ["Zn", "4b", 0.3349, 0.2482, 0.167], ["O", "2a", 0.1894, 0, 0.9999], ["O", "2a", 0.2754, 0, 0.6672], ["O", "2a", 0.6926, 0, 0.0006], ["O", "2a", 0.775, 0, 0.6682], ["O", "4b", 0.0245, 0.2493, 0.166], ["O", "4b", 0.441, 0.2505, 0.5001]], "relaxed_in": "r²SCAN", "starting_structure": "an ordered model of a disordered alloy, made by putting other elements into a structure from the Materials Project or the Crystallography Open Database and relaxing it with the learned potential PET-OMat"}, "ground_state": {"method": "r²SCAN", "program": "our DFT code", "energy_above_hull_meV_per_atom": 12, "magnetic_order": "none"}, "notes_on_the_results": {"notes": ["Aligned by the mean electrostatic potential, HSE06's valence-band top lies 0.92 eV below r²SCAN's, and its conduction-band bottom 0.36 eV above r²SCAN's, whose gap is 1.54 eV with the supercell's settings. The chemical potentials are bounded by the crystal's competing phases, calculated in our DFT code with r²SCAN at 0 K, and by O₂ at 1000 K and 1 bar, with free energies from CODATA and the NIST-JANAF tables. Any lower form of its own formula is ignored. These energies put the crystal 12 meV per atom above its competing phases of other formulas, which is within the functional's error, so it is taken as level with them, which narrows the chemical potentials' range or fixes them.", "p-type limit: 0.16 eV, counted from the valence-band top into the gap. With the Fermi level there, the O vacancy (2+) costs nothing. This is with chemical potentials, counted from the elements at 0 K, of −4.85 eV for Mg, −2.17 eV for Zn and −1.10 eV for O, in equilibrium with O₂ gas at 1000 K and 1 bar, solid MgO from the Materials Project and solid ZnO from the Materials Project.", "In that growth, with the Fermi level at the valence-band top, the formation energies, in the order in which the donors would pin it, are −0.32 eV for the O vacancy (2+), 0.45 eV for interstitial Mg (2+), 0.46 eV for interstitial Zn (2+), 1.60 eV for Zn on O (4+), 1.80 eV for Mg on O (4+), 2.10 eV for Zn on O (3+, spin 1/2), 2.93 eV for Mg on O (3+, spin 1/2), 2.63 eV for Zn on O (2+), 3.62 eV for Mg on O (2+), 4.91 eV for O on Mg (+, spin 1/2) and 4.93 eV for O on Zn (+, spin 1/2). Around the O vacancy (2+), its 4 nearest Zn (at first 1.98 Å away) move about 0.45 Å outwards.", "n-type limit: −1.70 eV, counted from the conduction-band bottom into the gap, and so inside the band. Only with the Fermi level there would the Mg vacancy (2−) cost nothing. This is with chemical potentials, counted from the elements at 0 K, of −2.67 eV for Mg, 0.00 eV for Zn and −3.27 eV for O, in equilibrium with elemental Zn, solid MgO from the Materials Project and solid ZnO from the Materials Project.", "In that growth, with the Fermi level at the conduction-band bottom, the formation energies, in the order in which the acceptors would pin it, are 3.40 eV for the Mg vacancy (2−), 3.46 eV for the Zn vacancy (2−), 9.23 eV for O on Zn (4−), 4.62 eV for interstitial O (2−), 9.46 eV for O on Mg (4−), 10.92 eV for Zn on O (4−), 8.64 eV for O on Zn (3−, spin 1/2), 8.73 eV for Zn on O (3−, spin 1/2), 8.81 eV for O on Mg (3−, spin 1/2), 7.07 eV for Zn on O (2−), 7.95 eV for O on Zn (2−), 8.09 eV for O on Mg (2−), 4.89 eV for interstitial O (−, spin 1/2), 5.45 eV for the Mg vacancy (−, spin 1/2), 5.53 eV for the Zn vacancy (−, spin 1/2), 8.57 eV for O on Zn (−, spin 1/2) and 8.70 eV for O on Mg (−, spin 1/2). Where a defect costs more at a greater charge, by these energies it never takes that charge with the Fermi level in the gap. Around the Mg vacancy (2−), its 4 nearest O (at first 1.96 Å away) move about 0.2 Å outwards.", "HSE06 often falls short in a gap this wide. DD-RSH-CAM, a hybrid whose exact exchange follows the crystal's screening in r²SCAN, puts the band edges 4.4 eV apart, by our DFT code and without spin–orbit coupling. In oxides that is often 0.5 eV or more too wide. With its edges in place of HSE06's, the same defects would give a p-type limit of 1.45 eV and an n-type limit of −1.44 eV. In our tests on four oxides and nitrides, published n-type limits lay within about 0.2 eV of DD-RSH-CAM's, and three p-type ones between the two hybrids'.", "O on Mg (2+) and O on Zn (2+) are left out, since each doesn't hold that charge here, and takes electrons from the valence band or from distant atoms. Mg on O (2−), Mg on O (−) and Zn on O (−) are left out, since each doesn't hold that charge here, and gives electrons to the conduction band or to distant atoms. Whether a defect holds a charge was tested only in PBEsol or r²SCAN, so a state that is left out might be held with the Fermi level between r²SCAN's band edge and HSE06's. Both limits lie beyond r²SCAN's own band edges, so such a state could pin the Fermi level sooner. A hole or an electron in a wide orbital that is made of a band's own states is taken to move with that band's edge from r²SCAN to HSE06. The formation energies above include that change, which is 0.92 eV for the Mg vacancy (−, spin 1/2), 0.92 eV for the Zn vacancy (−, spin 1/2), 0.72 eV for Zn on O (2−), 0.72 eV for Zn on O (4−) and 0.72 eV for Zn on O (3−, spin 1/2). Far inside a band, a charge state that wasn't calculated can form first. So may one that the defect doesn't hold at the band's edge. Such a limit can therefore be too hopeful, by up to about 1 eV."]}, "run_times": {"this_property": ["Our DFT code, r²SCAN single point (16 atoms, 45 k-points): 9 s on 4 vCPUs (AMD EPYC 9R45).", "Our DFT code, HSE06 single point (16 atoms, 45 k-points): 49 s on 16 vCPUs (Intel Xeon 6975P-C).", "Our DFT code, r²SCAN single point with band energies (16 atoms, 100 k-points, bands at 4 k-points): 26 s on 4 vCPUs (Intel Xeon 6975P-C).", "Our DFT code, r²SCAN DFPT Γ-point phonons, permittivity and Born charges with their ground state (16 atoms, 96 k-points, 336-point k-mesh for the density and further k-points of its own for the field's response): 19 min on 4 vCPUs (Intel Xeon Platinum 8488C).", "pydefect, finite-size charge corrections, 123 runs: 1 to 3 s each on 4 vCPUs, summing to 4.7 min.", "Our DFT code, r²SCAN DFPT permittivity and Born charges with their ground state (16 atoms, 96 k-points, 336-point k-mesh for the density and further k-points of its own for the field's response): 5.1 min on 4 vCPUs (AMD EPYC).", "Our DFT code, RPA@r²SCAN dielectric matrix at one q-point with its ground state (16 atoms, 3 k-points, 788 empty bands, 150 eV screening cutoff): 14 s on 16 vCPUs (AMD EPYC).", "Our DFT code, DD-RSH-CAM single point (16 atoms, 45 k-points): 69 s on 16 vCPUs (AMD EPYC).", "Its runs, timed or not, include those on the perfect crystal, and any on an element, but not those behind its hull of competing phases."]}}